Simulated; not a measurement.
{"formula": "Hg2GeSiP4", "space_group": "I-4", "property": "vacancy", "of": {"defect": "Si vacancy", "ends_as": "P on Si's site beside a vacancy of P", "charge": 0}, "method": {"name": "r²SCAN supercell, relaxed in a fixed cell", "program": "dft", "known_error": "In 25 pure metals the vacancy's energy was 0.3 eV from the measured one on average and up to 1.1 eV off, and five vacancies other than O's in compounds with a gap were 0.2 to 1.1 eV too low; no alloy or metallic compound was checked, and of magnetic compounds only two oxides, whose O vacancies were 0.3 and 0.9 eV too high."}, "notes": ["It is in a supercell of 64 atoms that repeats every 11.4 Å.", "In the compound the chemical potential of Si is at most its element's, and wherever it is lower, the vacancy costs less by as much.", "Only the neutral defect was calculated, though in a crystal with a gap a charged one may cost less.", "The values leave out spin–orbit coupling."], "caution": "Some of these results are doubtful; see the notes after them.", "structure": {"cell": {"a": 5.691, "c": 10.748}, "sites": [["Hg", "2a", 0, 0, 0], ["Hg", "2c", 0, 0.5, 0.25], ["Ge", "2b", 0, 0, 0.5], ["Si", "2d", 0, 0.5, 0.75], ["P", "8g", 0.2124, 0.2562, 0.628]], "relaxed_in": "r²SCAN", "starting_structure": "a calculated one from the Open Quantum Materials Database"}, "values": {"formation_energy_with_its_atom_put_in_its_element_eV": 1.84, "element_as": "Si (space group Fd-3m)", "change_of_net_moment_muB": 0.0}, "ground_state": {"method": "r²SCAN", "program": "dft", "energy_above_hull_meV_per_atom": 4, "magnetic_order": "none"}, "notes_on_the_results": {"notes": ["With no atom moved, it would take 4.79 eV in a run without spin, and perhaps far less with spin.", "Relaxing moves the nearest atoms: 4 P by between 2.12 Å inwards and 0.02 Å outwards. One P atom moves into the empty site and leaves its own, so the defect is an antisite beside a vacancy of P. The distances that shorten by 0.4 Å or more, to under 3.6 Å, are 3 P–P from 3.69 to 2.23 Å.", "The crystal's gap in r²SCAN is 0.99 eV, and the vacancy leaves no level deep in it, and no free electrons or holes.", "A learned potential (PET-OMat) gave DFT its first guess. It also pushed the atoms around this vacancy to look for other minima, and the lowest that it reached in that way led DFT to the form that counts. Such a search can miss a still lower one. Five further starting structures for DFT had a new bond or two between the vacancy's anions, or one anion moved into the empty site. Those gave no clearly lower form. Also relaxed: the same site from the undistorted crystal, 1.14 eV higher (its largest move is P's 0.71 Å and its shortest new contact is P–P at 2.26 Å); the same site from a starting structure with bonded anions, 1.74 eV higher (its largest move is P's 0.72 Å and its shortest new contact is P–P at 2.27 Å); the same site from a starting structure with bonded anions, 1.77 eV higher (its largest move is P's 1.54 Å and its shortest new contact is P–P at 2.18 Å).", "The remaining notes are on the crystal's structure and ground state.", "Without spin–orbit coupling, a narrow gap in r²SCAN of a compound of Sb, Te, Hg or Tl can be too wide as well as too narrow."]}, "run_times": {"this_property": ["The learned potential PET-OMat, relaxations of a supercell with a vacancy (63 atoms, 1 defect position): 29 s on 16 vCPUs (Intel Xeon).", "r²SCAN relaxation in a fixed cell, 8 runs (2×2×2 k-mesh): from 40 s (63 atoms, 8 steps) to 2.0 min (63 atoms, 16 steps) on 16 vCPUs (Intel Xeon), summing to 11 min.", "r²SCAN single point, 16 runs (63 atoms): from 12 s (2×2×2 k-mesh) to 3.5 min (32 k-points) on 16 vCPUs, summing to 18 min.", "r²SCAN single point (8 atoms, 4×4×4 k-mesh): 10 s on 4 vCPUs (Intel Xeon).", "Together these used 8.0 vCPU-hours.", "Its runs, timed or not, include those on the perfect crystal, but not any shared ones behind its element's energy."]}}